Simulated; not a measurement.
{"reaction": "BMe2(OEt) → BMe2 + OEt", "what": "Loss of OEt from ethoxydimethylborane as a radical, in the gas", "ligands": {"Me": "methyl", "OEt": "ethoxo"}, "about": "Each species is calculated as one uncharged molecule in vacuum, in its lowest form found, whatever its form in a real solid, liquid or vapour. Molecules are chosen to fill series, and some have never been made.", "series": ["Loss of OEt from MMe2(OEt) as a radical, in the gas", "Loss of X from BMe2X as a radical, in the gas", "Loss of OEt from B(OEt)Z2 as a radical, in the gas"], "method": {"program": "Our DFT code, in Gaussian basis sets, with all electrons and scalar relativity (X2C).", "structures": "Shapes, conformers and spins were searched with the learned potential OrbMol-v2. The lowest few of each spin were then relaxed in PBE0-D3(BJ), which also gave the harmonic vibrations. That used x2c-TZVPPall on C and H, and the energies' basis on other atoms.", "energies": "Single points on those structures, each with a search for lower electronic states, in x2c-TZVPPall (quadruple zeta from K on) with added diffuse functions, and with no counterpoise correction. Open shells are unrestricted, and so is a singlet where that lowers it. Each species has the spin that is lowest in ωB97M-V, which is the main method. ωB97M(2) is a double hybrid.", "CCSD(T)": "On restricted Hartree–Fock orbitals, in x2c-TZVPPall, plus MP2's change on going to x2c-QZVPPall with added diffuse functions. Hf to Hg instead have cc-pwCVTZ-PP and cc-pwCVQZ-PP, with core potentials. The valence is correlated, with any shells just under it, and the rest is frozen. It isn't extrapolated to a complete basis.", "ωB97M-V in PySCF": "A repeat in a second code, PySCF, on the same structures, in def2-TZVPPD, which has core potentials beyond Kr and otherwise no relativity.", "thermal_terms": "An ideal gas at 1 bar, of rigid rotors with PBE0-D3(BJ)'s unscaled harmonic vibrations. The entropy of modes under about 100 cm⁻¹ is damped by Grimme's formula. Only one conformer counts, so entropies and free energies of floppy molecules are rough. All the methods share these terms, and the spin–orbit shift.", "charges_and_bond_orders": "Intrinsic charges and spin populations come from our DFT code's own form of intrinsic atomic orbitals, and bond orders are Wiberg–Mayer indices in similar orbitals.", "spin_orbit_coupling": "Only degenerate radicals' first-order lowering is counted, from their PBE0 orbitals, or for a free atom from our DFT code's built-in PBE atom."}, "check_against_measurements": "This reaction counts as unchecked, as the check had too few cases like it. On 36 measured main-group bond enthalpies (nearly all to H, halogens or alkyls, and none of them to Ga or In), ωB97M-V is off by a mean of 10 kJ/mol (3.1%), and passes the marks that were set beforehand.", "check_of_the_search": "Of 139 random reactions that were searched again, with 2.5 times the effort and other random starts, 0 of 263 species and 2 of 32 saddles came out over 4 kJ/mol lower. The largest fall in a barrier was 41 kJ/mol (13%). The reaction enthalpies moved by a mean of 0.1 kJ/mol (0.04%). That leaves out 1 whose repeat hadn't ended.", "products_less_reactants": {"enthalpy_at_298_K_kJ_per_mol": {"ωB97M-V": 570.3, "PBE0-D3(BJ)": 543.4, "r²SCAN-D4": 531.9, "ωB97M(2)": 574.9, "CCSD(T)": 575.8, "ωB97M-V in PySCF": 570.2}, "agreement": "The 6 values agree on its sign. They span 44 kJ/mol, or 8% of ωB97M-V's.", "its_parts_kJ_per_mol": {"ωB97M-V electronic energy": 593.3, "spin–orbit shift": 0.0, "PBE0-D3(BJ) zero-point energy": -27.6, "heating to 298 K": 4.5}, "PBE0-D3(BJ)_entropy_at_298_K_J_per_mol_K": 196, "ωB97M-V_Gibbs_energy_at_1_bar_kJ_per_mol": {"298 K": 512, "500 K": 471, "700 K": 430}, "D3(BJ)_dispersion's_part_of_PBE0's_value_kJ_per_mol": 7.7}, "the_broken_bond_in_PBE0-D3(BJ)": {"ligand": "OEt", "distances_Å": {"B–O": 1.361}, "bond_order": 1.2, "relaxed_force_constant_N_per_m": 618, "ligand's_intrinsic_charge_e": -0.17, "ligand's_Bader_charge_e": -0.79, "electronic_energy_to_part_the_unrelaxed_fragments_kJ_per_mol": 582, "their_relaxation_afterwards_kJ_per_mol": {"the rest": -6, "the ligand": -11}}, "ceilings_on_the_rate": {"method": "A rough ceiling, as no path was searched: the equilibrium constant, times the rate at which the two products would rejoin if every collision of hard spheres 5 Å across did so, and at most kT/h. A barrier to rejoining, a change of spin or the need to line up makes the real rate lower, perhaps by powers of ten. It's the forward rate alone, in the high-pressure limit, so a small molecule at a reactor's pressure can be far slower, and a surface far faster. The rates aren't checked against measurements, and an error of 10 kJ/mol changes one 8-fold at 300 °C. The methods share their entropies, whose error can be tenfold too, and isn't in the spread.", "200 °C": {"log10_of_the_rate_per_s": {"ωB97M-V": -42.7, "PBE0-D3(BJ)": -39.7, "r²SCAN-D4": -38.4, "ωB97M(2)": -43.2, "CCSD(T)": -43.3}, "spread_across_methods_in_powers_of_ten": 4.8, "in_ωB97M-V": {"set_by": "the products' parting", "ΔH_kJ_per_mol": 571, "log10_of_the_prefactor_of_exp(−ΔH/RT)_per_s": 20.3}}, "300 °C": {"log10_of_the_rate_per_s": {"ωB97M-V": -31.7, "PBE0-D3(BJ)": -29.2, "r²SCAN-D4": -28.2, "ωB97M(2)": -32.1, "CCSD(T)": -32.2}, "spread_across_methods_in_powers_of_ten": 4.0, "in_ωB97M-V": {"set_by": "the products' parting", "ΔH_kJ_per_mol": 571, "log10_of_the_prefactor_of_exp(−ΔH/RT)_per_s": 20.3}}, "400 °C": {"log10_of_the_rate_per_s": {"ωB97M-V": -23.9, "PBE0-D3(BJ)": -21.8, "r²SCAN-D4": -21.0, "ωB97M(2)": -24.3, "CCSD(T)": -24.4}, "spread_across_methods_in_powers_of_ten": 3.4, "in_ωB97M-V": {"set_by": "the products' parting", "ΔH_kJ_per_mol": 570, "log10_of_the_prefactor_of_exp(−ΔH/RT)_per_s": 20.3}}}, "species": [{"species": "BMe2(OEt)", "name": "ethoxydimethylborane", "formula": "C4H11BO", "spin": "singlet", "starts_relaxed": {"by the learned potential": 32, "by DFT, until clearly higher": 2}, "in_PBE0-D3(BJ)": {"bonds_to_the_centre": [{"ligand": "Me", "count": 2, "distances_Å": {"B–C": 1.576}, "bond_order": 1.0, "relaxed_force_constant_N_per_m": 359, "ligand's_intrinsic_charge_e": -0.16}, {"ligand": "OEt", "count": 1, "distances_Å": {"B–O": 1.361}, "bond_order": 1.2, "relaxed_force_constant_N_per_m": 618, "ligand's_intrinsic_charge_e": -0.17}], "angles_degrees": {"C–B–C": [123], "C–B–O": [116, 121]}, "centre's_charge_e": {"intrinsic": 0.49, "Bader": 2.12}, "dipole_moment_D": 1.32, "highest_filled_level_eV": -8.06, "orbital_gap_eV": 7.84, "zero_point_energy_kJ_per_mol": 390.0, "entropy_at_298_K_J_per_mol_K": 375, "strongest_harmonic_infrared_bands_[cm⁻¹,km/mol]": [[1181, 74], [1340, 164], [1373, 359], [1396, 84], [3137, 91]], "atoms_Å": "B 0.000 0.000 0.000; C 1.153 -1.045 -0.250; H 2.137 -0.603 -0.058; H 1.173 -1.365 -1.298; H 1.060 -1.937 0.369; C -1.160 -0.254 1.025; H -0.750 -0.413 2.028; H -1.881 0.562 1.071; H -1.692 -1.178 0.779; C 0.594 2.891 -2.209; C 0.946 1.545 -1.628; O -0.036 1.181 -0.674; H 0.556 3.649 -1.425; H -0.381 2.856 -2.697; H 1.340 3.193 -2.947; H 0.995 0.788 -2.417; H 1.930 1.580 -1.149"}}, {"species": "BMe2", "name": "dimethylboron", "formula": "C2H6B", "spin": "doublet", "⟨S²⟩_in_ωB97M-V": 0.751, "starts_relaxed": {"by the learned potential": 16, "by DFT, until clearly higher": 1}, "in_PBE0-D3(BJ)": {"bonds_to_the_centre": [{"ligand": "Me", "count": 2, "distances_Å": {"B–C": 1.544}, "bond_order": 1.09, "relaxed_force_constant_N_per_m": 382, "ligand's_intrinsic_charge_e": -0.12}], "angles_degrees": {"C–B–C": [129]}, "centre's_charge_e": {"intrinsic": 0.25, "Bader": 1.37}, "centre's_intrinsic_spin_population": 0.91, "dipole_moment_D": 1.06, "highest_filled_level_eV": -4.94, "orbital_gap_eV": 4.09, "zero_point_energy_kJ_per_mol": 193.3, "entropy_at_298_K_J_per_mol_K": 291, "strongest_harmonic_infrared_bands_[cm⁻¹,km/mol]": [[1009, 20], [1174, 29], [1328, 125], [1450, 16], [3056, 39]], "atoms_Å": "B 0.000 0.000 0.000; C -0.591 -1.391 -0.316; H -1.678 -1.278 -0.183; H -0.285 -2.186 0.365; H -0.435 -1.714 -1.353; C 0.295 1.178 -0.953; H -0.325 1.179 -1.859; H 1.333 1.023 -1.287; H 0.269 2.165 -0.491"}}, {"species": "OEt", "name": "ethoxyl radical", "formula": "C2H5O", "smiles": "CC[O]", "spin": "doublet", "⟨S²⟩_in_ωB97M-V": 0.754}], "run_times": ["search over shapes, conformers and spins, with the learned potential OrbMol-v2, 3 runs (8 to 17 atoms): 22 to 146 s each on 4 vCPUs (AMD EPYC).", "PBE0-D3(BJ) relaxations and vibrations, in our DFT code (17 atoms): 32 s on 8 vCPUs (AMD EPYC).", "single points in four functionals, with PBE0's charges and bond orders, in our DFT code (17 atoms): 38 s on 8 vCPUs (AMD EPYC).", "PBE0-D3(BJ) relaxations and vibrations, in our DFT code, 2 runs (8 to 9 atoms): 45 to 55 s each on 4 vCPUs (AMD EPYC).", "single points in four functionals, with PBE0's charges and bond orders, in our DFT code, 2 runs (8 to 9 atoms): 31 to 56 s each on 4 vCPUs (AMD EPYC).", "CCSD(T) in a triple-zeta basis, and MP2 in a quadruple-zeta one, in our DFT code (17 atoms): 101 s on 16 vCPUs (AMD EPYC).", "CCSD(T) in a triple-zeta basis, and MP2 in a quadruple-zeta one, in our DFT code, 2 runs (8 to 9 atoms): 27 to 32 s each on 8 vCPUs (AMD EPYC).", "PBE0-D3(BJ) single points of the two unrelaxed fragments, in our DFT code (8 atoms): 14 s on 4 vCPUs (AMD EPYC)."]}